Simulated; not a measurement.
{"formula": "SrCaN2", "space_group": "C2/m", "property": "surface energy and band edges", "of": {"face": "(1 0 0)", "termination": "half a plane of N, with half a plane of N at 0.70 Å and Sr at 2.18 Å beneath it as cut"}, "method": {"name": "r²SCAN on a slab, with HSE06 for the band edges that are marked so", "program": "dft"}, "notes": ["The cut isn't flat, but goes round some atoms.", "The cut breaks 16.6 Sr–N (2.80 to 2.90 Å) and 4.1 Ca–N (2.41 Å) bonds per nm², for the two new faces together.", "The slab is bare and stoichiometric. A learned potential (PET-OMat) chose its cut and starting positions, from which r²SCAN relaxed it, with its middle held.", "The remaining notes are on the crystal's structure and ground state.", "r²SCAN can choose the wrong magnetic order, or give one to a crystal that really has none."], "caution": "Some of these results are doubtful; see the notes after them.", "values": {"surface_energy_J_per_m2": null, "ionisation_energy_eV": null, "electron_affinity_eV": null}, "structure": {"cell": {"a": 13.348, "b": 3.723, "c": 6.477, "beta": 99.13}, "sites": [["Sr", "4i", 0.1387, 0, 0.3964], ["Ca", "4i", 0.3334, 0, 0.1266], ["N", "4i", 0.2593, 0, 0.7623], ["N", "4i", 0.4736, 0, 0.4119]], "relaxed_in": "r²SCAN", "starting_structure": "a calculated one, made by putting other elements into a structure from the Materials Project or the Crystallography Open Database and relaxing it with the learned potential PET-OMat", "slab": {"atoms": 48, "thickness_A": 19.8, "surface_cell": {"a": 7.45, "b": 7.47, "gamma": 119.9}}}, "ground_state": {"method": "r²SCAN", "program": "dft", "energy_above_hull_meV_per_atom": 5, "magnetic_order": "antiferromagnetic"}, "notes_on_the_results": {"notes": ["The slab, or the cell that it's set against, may not have kept the crystal's state of spins and orbitals, since the slab has under a quarter of that cell's gap. So its figures are unreliable, and none is given as a value.", "The remaining notes are on the crystal's structure and ground state.", "Where a spin is spread over several atoms, as here, the gap in r²SCAN was typically about half of HSE06's in our tests."], "on_the_method": {"known_error": "None applies, since it gives no value."}}, "run_times": {"this_property": ["The learned potential PET-OMat, first guess at the structure, which DFT may not use (16 atoms): 12 s on 4 vCPUs (AMD EPYC).", "The learned potential PET-OMat, screening and relaxations of candidate slabs, 3 runs (at most 96 atoms): from 62 s (1 face) to 8.1 min (14 faces) on 16 vCPUs (AMD EPYC), summing to 10 min.", "r²SCAN single point, 14 runs (spin-polarised): from 12 s (16 atoms, 120 k-points) to 9.3 min (48 atoms, 64 k-points, cell with vacuum) on 16 vCPUs, summing to 33 min.", "r²SCAN single point (16 atoms, 96 k-points, spin-polarised): 44 s on 4 vCPUs (Intel Xeon Platinum 8488C).", "r²SCAN single point, 3 runs (spin-polarised): from 3 s (16 atoms, 112 k-points) to 18 s (32 atoms, 64 k-points, cell with vacuum) on one H100 GPU, summing to 25 s.", "r²SCAN relaxation in a fixed cell, 9 runs (spin-polarised, cell with vacuum): from 42 s (32 atoms, 12 k-points, 6 steps) to 7.2 min (48 atoms, 25 k-points, 5 steps) on 16 vCPUs, summing to 29 min.", "r²SCAN relaxation in a fixed cell (32 atoms, 25 k-points, spin-polarised, cell with vacuum, 6 steps): 10 s on one H100 GPU.", "HSE06 single point with band energies (16 atoms, 3×3×3 k-mesh, bands at 6 k-points, spin-polarised): 33 s on 16 vCPUs (AMD EPYC).", "r²SCAN single point with band energies (16 atoms, 3×3×3 k-mesh, bands at 1 k-point, spin-polarised): 13 s on 4 vCPUs (AMD EPYC).", "r²SCAN single point with band energies, 3 runs (spin-polarised): from 9 s (16 atoms, 64 k-points, bands at 1 k-point) to 6.8 min (48 atoms, 16 k-points, bands at 20 k-points, cell with vacuum) on 16 vCPUs (AMD EPYC), summing to 8.8 min.", "HSE06 single point, 4 runs (32 atoms, spin-polarised, cell with vacuum): from 97 s (6 k-points) to 4.2 min (9 k-points) on 16 vCPUs, summing to 12 min.", "Together these used 25 vCPU-hours and 35 s of an H100.", "These runs were for 4 cuts of its faces together."]}}